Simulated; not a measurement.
{"formula": "Na3GaF6", "space_group": "P2_1/c", "property": "lattice thermal conductivity", "of": {"temperature_K": 600}, "method": {"name": "the phonons' Boltzmann equation with three-phonon, four-phonon and isotope scattering, and wave-like tunnelling between branches, on forces from r²SCAN", "program": "The DFT code, phono3py 4.13 and FourPhonon 1.3, with our own scripts for the force constants", "known_error": "In our tests near 300 K, some in PBEsol, crystals that were too anharmonic for this method or had imaginary modes came out at 0.3 to 4 times the measured value."}, "notes": ["The crystal is taken as perfectly ordered, and any mixing of its elements on one kind of site, as in a solid solution, would usually lower the conductivity, and greatly if their masses differ widely.", "An element's sites are numbered in the order in which the structure lists them.", "Wavevectors q are in the reciprocal axes of the conventional cell.", "The remaining notes are on the crystal's structure and ground state.", "The gap of a halide in r²SCAN is typically 25 to 35% too narrow, by our tests."], "caution": "Some of these results are doubtful; see the notes after them.", "structure": {"cell": {"a": 5.418, "b": 5.68, "c": 9.478, "beta": 124.32}, "sites": [["Na", "2a", 0, 0, 0], ["Na", "4e", 0.2255, 0.0613, 0.7449], ["Ga", "2d", 0.5, 0, 0.5], ["F", "4e", 0.1636, 0.1774, 0.4479], ["F", "4e", 0.2608, 0.7232, 0.4281], ["F", "4e", 0.3928, 0.0547, 0.2745]], "relaxed_in": "r²SCAN", "starting_structure": "a calculated one from the Open Quantum Materials Database"}, "values": {"conductivity_W_per_m_K": null}, "ground_state": {"method": "r²SCAN", "program": "dft", "energy_above_hull_meV_per_atom": 0, "magnetic_order": "none"}, "notes_on_the_results": {"notes": ["The conductivity isn't settled, since in displacements as large as thermal motion's at 600 K the cubic forces are 32.9% of the harmonic ones, and we trust force constants of the lattice at rest only up to 30%. The fitted force constants give no imaginary phonon.", "Its phonons' widths are on average 24.0% of their frequencies, counting none as over 100%, where we trust this perturbation theory only up to 8%. Without four-phonon scattering, whose calculated rates are unsure once they are so high, the mean width would be 12.1%. The solution itself came to 1.00 W/(m K), as a mean over directions. That and the figures below may be far off, and count as no values. In our tests, crystals that were too anharmonic mostly came out at 0.4 to 0.9 times their measured conductivities, but CuI at 4 times. The force constants were fitted to the forces in 70 randomly displaced supercells, with Born charges found by perturbation theory with r²SCAN.", "By direction, the solution came to 0.99 W/(m K) along a, 1.01 along b and 0.99 along c, and its principal values are 0.98, 1.01 and 1.01. The lowest lies 27° from a.", "The heat capacity is 3.31 MJ/(m³ K). In displacements as large as classical thermal motion's, the cubic forces are 33% of the harmonic ones. The strongest bonds set that figure, which says little of a loosely held atom. Over all the modes, most of which carry little heat, the phonons' widths are on average 24.0% of their frequencies, and would be 12.1% without four-phonon scattering. Four-phonon collisions make 38% of the scattering of those that carry the heat.", "Half of the heat is carried by phonons below 46 cm⁻¹, and nine tenths below 284, in a spectrum that reaches 563 and whose widest gap runs from 439 to 474. Half is carried by free paths of over 2.7 nm, in modes that hold 0.36% of the heat capacity. Half is carried by phonons that are faster than 2.6 km/s, and half by those that live longer than 1.1 ps. These medians follow whichever modes still carry the heat, so more scattering can raise them.", "By frequency, in steps of 50 cm⁻¹ from zero, the shares of the heat are 54, 16, 7, 5, 6, 3, 3, 1 and 2%, with 4% above 450. By branch, counted from the lowest at each wavevector, the first 6 carry 23, 24, 18, 1, 1 and 1%, and the other 54 together 32%.", "These are the 8 modes with the largest shares of the heat on this mesh of 315 wavevectors, each with its number of equivalent wavevectors, its frequency, speed and lifetime, and their joint share: branch 1 at q = (0, 1/7, 0), ×2, 24 cm⁻¹, 2.8 km/s, 6.3 ps, 3.9%; branch 3 at q = (1/9, 0, −1/5), ×2, 38 cm⁻¹, 4.8 km/s, 2.5 ps, 3.9%; branch 1 at q = (0, 0, 1/5), ×2, 22 cm⁻¹, 2.7 km/s, 6.8 ps, 3.5%; branch 3 at q = (0, 1/7, 0), ×2, 46 cm⁻¹, 5.2 km/s, 1.6 ps, 3.4%; branch 3 at q = (0, 0, 1/5), ×2, 44 cm⁻¹, 4.9 km/s, 1.7 ps, 3.0%; branch 2 at q = (1/9, 0, 0), ×2, 25 cm⁻¹, 3.0 km/s, 4.5 ps, 2.8%; branch 3 at q = (1/9, 0, 0), ×2, 41 cm⁻¹, 4.7 km/s, 1.7 ps, 2.7%; branch 2 at q = (0, 1/7, 1/5), ×4, 38 cm⁻¹, 2.9 km/s, 2.5 ps, 2.6%. The modes nearest Γ also stand for the longer waves that the mesh misses, so their shares, and those of the lowest frequencies, depend on the mesh. The four-phonon rates are sampled at random, so the lifetime and share of a mode that is scattered mostly that way can be far off.", "It would be 24% higher without four-phonon scattering, the same with one isotope of each element, and the same by relaxation times, which treat every collision as resisting the flow. Tunnelling between modes gives 73% of it, or 0.73 W/(m K), which is left out of the shares of the heat above. Our own correction for the longest sound waves, which phono3py's mesh samples poorly, gives 5% of the conductivity. In grains of 100 nm, whose walls scatter every phonon, it is 0.98 W/(m K), or 98% as much. That includes 0.73 W/(m K) of tunnelling, which was calculated again with the walls' scattering added to the modes' widths. Of the heat in those grains, tunnelling aside, half is carried below 49 cm⁻¹ and nine tenths below 297, and the lowest three branches carry 62%. With tunnelling, the conductivity within such a grain is 0.97 W/(m K) along a, 1.00 along b and 0.97 along c. Tunnelling isn't calculated again for the mean values without four-phonon scattering and with one isotope of each element, but is held at 0.73 W/(m K).", "By the fitted force constants, the lowest optical mode at Γ is 72 cm⁻¹, moving the atoms mostly along a, with 51% of its kinetic energy on F (28% on F1 and 15% on F2), 31% on Ga and 18% on Na (15% on Na2); and the lowest mode of the waves that double the cell, at q = (1/2, 0, 0), is 45 cm⁻¹, with 73% of its kinetic energy on F (44% on F1 and 15% on F2) and 27% on Na (21% on Na2). A mode can be low because its atoms are heavy, so these shares needn't show which atom is held most loosely.", "At 600 K its phonons are strongly damped. Heat then also shifts their frequencies, which is left out, and can change the value by a third or more.", "A separate calculation of its harmonic spectrum, by frozen waves, found no imaginary mode at its own wavevectors."]}, "run_times": {"this_property": ["Drawing of randomly displaced supercells: 2 s on 4 vCPUs (AMD EPYC).", "r²SCAN single point, 68 runs: from 6 s (80 atoms, 4 k-points) to 20 s (100 atoms, 2×2×2 k-mesh) on 16 vCPUs (AMD EPYC), summing to 11 min.", "r²SCAN single point, 6 runs (60 atoms, 6 k-points): 15 to 18 s each on 4 vCPUs (AMD EPYC), summing to 94 s.", "r²SCAN DFPT permittivity and Born charges with their ground state (20 atoms, 36 k-points, further k-points of its own for the field's response): 13 s on 16 vCPUs (AMD EPYC).", "phono3py and FourPhonon, phonon Boltzmann transport with three-phonon scattering and randomly sampled four-phonon processes, after a fit of force constants to given forces (20 atoms, 315 three-phonon q-points): 5.8 min on 16 vCPUs (AMD EPYC).", "Together these used 4.7 vCPU-hours."]}}